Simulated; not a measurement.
{"formula": "BaCu2ZrSe4", "space_group": "I222", "property": "band gap", "method": {"name": "HSE06, without phonons or spin–orbit coupling, but for the values that name the coupling", "program": "dft", "known_error": "In our tests on nine compounds of Cu with an early transition metal, HSE06 was usually too wide, by 0.3 eV on average, and in two such oxides of Ag it was within 0.25."}, "notes": ["HSE06's band edges were sought on its k-mesh, at points where the ground state's bands lie at or near their edges, and where its own levels pointed to a narrower gap. So a place that symmetry doesn't fix is usually taken from those bands, and is only rough.", "Coordinates of k are in the reciprocal axes of the conventional cell."], "values": {"band_gap_eV": 1.8, "gap_type": "indirect", "valence_top_at": "zone-boundary point k = (0, 0, 1)", "conduction_bottom_at": "near k = (0.67, 0, 0)", "least_direct_gap_eV": 2.02, "least_direct_gap_at": "near k = (0.2, 0, 1)", "band_gap_with_spin_orbit_eV": 1.79}, "structure": {"cell": {"a": 6.406, "b": 7.742, "c": 8.536}, "sites": [["Ba", "2a", 0, 0, 0], ["Cu", "4j", 0, 0.5, 0.1436], ["Zr", "2c", 0, 0, 0.5], ["Se", "8k", 0.2242, 0.1869, 0.3208]], "relaxed_in": "r²SCAN+rVV10", "starting_structure": "a calculated one from the Alexandria database"}, "ground_state": {"method": "r²SCAN+rVV10", "program": "dft", "energy_above_hull_meV_per_atom": 136, "band_gap_eV": 1.19, "magnetic_order": "none"}, "notes_on_the_results": {"notes": ["The gap with spin–orbit coupling is HSE06's, less the 0.01 eV that the coupling takes from the gap in r²SCAN on this structure.", "The remaining notes are on the crystal's structure and ground state.", "The crystal lies 136 meV per atom above another structure of this formula, one from our own calculations in space group C2/m."]}, "run_times": {"this_property": ["HSE06 single point with band energies (8 atoms, 5×5×5 k-mesh, bands at 6 k-points): 39 s on 16 vCPUs (AMD EPYC).", "r²SCAN single point, 2 runs (8 atoms): 4 s (45 k-points) and 16 s (192 k-points) on 4 vCPUs (AMD EPYC).", "r²SCAN single point with band energies, 3 runs (8 atoms, 45 k-points): from 13 s (bands at 15 k-points) to 21 s (bands at 52 k-points) on 4 vCPUs (AMD EPYC), summing to 49 s.", "r²SCAN+SOC single point with band energies (8 atoms, 45 k-points, with a search for the band edges over many further k-points): 33 s on 16 vCPUs (AMD EPYC).", "Together these used 24 vCPU-minutes.", "Of these, the runs added for a study of the band edges with spin–orbit coupling (methods run: r²SCAN, r²SCAN+SOC) used 13 vCPU-minutes.", "A calculation may also rest on runs that weren't added for it."]}}